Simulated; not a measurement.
{"formula": "CuInS2", "space_group": "I-42d", "property": "point defect", "of": {"defect": "In on S's site"}, "method": {"name": "r²SCAN supercell at one k-point, searched from several starting structures in PBEsol, corrected for its size, and set against HSE06's band edges", "program": "VASP 6.6.1, with our DFT code for the band edges and the permittivity, and pydefect 0.10.1 for the correction", "known_error": "This sort of defect wasn't checked systematically, but donors' levels deeper than 0.1 eV were 0.4 eV from measured ones on average, and anion vacancies' 0.6 eV; formation energies were 0.5 eV off for Schottky and Frenkel pairs, nearly all in halides, and a like calculation of neutral oxygen vacancies was 0.8 eV off."}, "notes": ["Charges from +3 to −3 were calculated, in a supercell of 48 atoms whose images lie 10.4 Å apart. There, at one mean-value k-point, away from Γ, VASP relaxed 19 defect structures with PBEsol, and then, with r²SCAN, the best at each charge that the defect held. A relaxation stops, often at its first step in the second functional, once it is predicted to gain under 4 meV more in the first or 8 meV in the second, and that gain is counted. One that runs out of steps may have up to 50 meV left. The size correction (after Kumagai and Oba) uses a static permittivity of 11.0 to 11.5 by axis, from our DFT code's perturbation theory with r²SCAN. That functional gives this crystal a direct gap of only 0.36 eV, so the permittivity is a rough one, from a coarse k-mesh that avoids the points of high symmetry.", "Only the nearest neighbours are listed, so longer bonds may be left out.", "The remaining notes are on the crystal's structure and ground state.", "r²SCAN puts Cu's and Ag's filled d levels too high, so such a compound's gap is typically 0.6 to 1.1 eV too narrow, and can close."], "caution": "Some of these results are doubtful; see the notes after them.", "structure": {"cell": {"a": 5.522, "c": 11.131}, "sites": [["Cu", "4a", 0, 0, 0], ["In", "4b", 0, 0, 0.5], ["S", "8d", 0.2217, 0.25, 0.125]], "relaxed_in": "r²SCAN", "starting_structure": "a measured one from the Crystallography Open Database"}, "values": {"host_band_gap_eV": 1.19, "stable_charges": [1, 0], "transition_levels": [{"charges": "+1/0", "above_valence_band_eV": 1.04, "below_conduction_band_eV": 0.15}], "formation_energy_with_fermi_level_at_valence_band_top_eV": {"+1": 1.05, "0": 2.1, "-1": 3.53}, "formation_energy_with_fermi_level_in_mid_gap_eV": 1.65, "growth_for_these_energies": {"favours_the_defect": "most", "chemical_potentials_from_elements_at_0_K_eV": {"In": -0.25, "S": -1.16}, "in_equilibrium_with": ["elemental Cu", "solid InS from the Materials Project"]}, "opposite_growth": {"chemical_potentials_from_elements_at_0_K_eV": {"In": -1.86, "S": -0.05}, "in_equilibrium_with": ["solid Cu₂InS₃ from Alexandria", "solid CuIn₅S₈ from the Materials Project"], "adds_to_formation_energy_eV": 2.73}, "unpaired_electrons": {"+1": 0, "0": 1}}, "ground_state": {"method": "r²SCAN", "program": "our DFT code", "energy_above_hull_meV_per_atom": 0, "magnetic_order": "none"}, "notes_on_the_results": {"notes": ["Aligned by the mean electrostatic potential, HSE06's valence-band top lies 0.69 eV below r²SCAN's, and its conduction-band bottom 0.13 eV above r²SCAN's, whose gap is 0.38 eV with the supercell's settings. Unless it is said below, a deep level stays put while those edges move, so its depth changes by that edge's shift.", "No negative state was found to be stable in the gap (though the crossing (0/−1) lies only 0.24 eV inside the conduction band).", "At a charge of 0, with one unpaired electron, it has 2 Cu at 2.63 to 2.67 Å and 2 In at 2.79 Å, where S had 2 Cu at 2.31 Å and 2 In at 2.49 Å, and lies 0.5 Å off the site. At a charge of +1, it has 2 Cu at 2.68 Å and 2 In at 2.80 Å, where S had 2 Cu at 2.31 Å and 2 In at 2.49 Å, and lies 0.4 Å off the site.", "These numbers aren't settled, and are only for information. With the Fermi level at the valence-band top, the formation energy came out at 2.33 eV at a charge of +3 and 1.51 eV at +2.", "With the Fermi level at the valence-band top, the formation energy is 5.96 eV at a charge of −2 and 8.68 eV at −3. By these runs those charges are never stable, and in a larger cell the defect may not keep them."]}, "run_times": {"this_property": ["Our DFT code, r²SCAN single point (8 atoms, 75 k-points): 6 s on 4 vCPUs (AMD EPYC).", "Our DFT code, HSE06 single point (8 atoms, 5×5×5 k-mesh): 32 s on 16 vCPUs (AMD EPYC).", "Our DFT code, r²SCAN single point with band energies (8 atoms, 147 k-points, bands at 4 k-points): 9 s on 4 vCPUs (AMD EPYC).", "Our DFT code, r²SCAN DFPT permittivity and Born charges with their ground state (8 atoms, 75 k-points): 8.7 min on 4 vCPUs (AMD EPYC).", "Our DFT code, r²SCAN DFPT Γ-point phonons with their ground state (8 atoms, 75 k-points): 4.8 min on 16 vCPUs (AMD EPYC).", "pydefect, finite-size charge corrections, 22 runs: 2 s each on 4 vCPUs, summing to 44 s.", "Its runs, timed or not, include those on the perfect crystal, and any on an element, but not those behind its hull of competing phases."]}}